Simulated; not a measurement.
{"formula": "Fe2O(BO3)", "space_group": "Pmc2_1", "property": "band gap and magnetic moments under pressure", "method": {"name": "r²SCAN+U (U = 2.5 eV on Fe), from cells of slightly less and more volume with the shape and atoms relaxed, at 0 K", "program": "dft", "known_error": "In our tests of r²SCAN on nine mostly stiff crystals without moments, the gap's dE/d ln V was on average 1.0 eV from the measured one and its dE/dP 7 meV per GPa, though a soft crystal's error per GPa can be many times that, and those tests say nothing of a magnet's slopes."}, "notes": ["The remaining notes are on the crystal's structure and ground state.", "In our tests on oxides, the gap in r²SCAN with a U missed measured ones by 0.5 eV on average, and was about as often too wide as too narrow.", "r²SCAN+U can choose the wrong magnetic order, or give one to a crystal that really has none."], "caution": "Some of these results are doubtful; see the notes after them.", "structure": {"cell": {"a": 6.269, "b": 9.442, "c": 9.327}, "sites": [["Fe", "2a", 0, 0.0504, 0.0015], ["Fe", "2a", 0, 0.3209, 0.4916], ["Fe", "2b", 0.5, 0.0539, 1], ["Fe", "2b", 0.5, 0.3153, 0.4863], ["Fe", "4c", 0.2495, 0.1831, 0.7241], ["Fe", "4c", 0.257, 0.4443, 0.2073], ["B", "2a", 0, 0.3731, 0.941], ["B", "2b", 0.5, 0.3686, 0.9396], ["B", "4c", 0.2402, 0.1274, 0.2693], ["O", "2a", 0, 0.1356, 0.5779], ["O", "2a", 0, 0.2429, 0.8731], ["O", "2a", 0, 0.3833, 0.0867], ["O", "2a", 0, 0.4978, 0.8596], ["O", "2b", 0.5, 0.1375, 0.5861], ["O", "2b", 0.5, 0.2398, 0.8732], ["O", "2b", 0.5, 0.3756, 0.0854], ["O", "2b", 0.5, 0.5045, 0.3612], ["O", "4c", 0.2342, 0.1204, 0.124], ["O", "4c", 0.2346, 0.0054, 0.3502], ["O", "4c", 0.252, 0.2599, 0.3369], ["O", "4c", 0.2532, 0.3752, 0.6058]], "relaxed_in": "r²SCAN+U (U = 2.5 eV on Fe)", "starting_structure": "a calculated one from the Materials Project"}, "values": {"gap_slope_with_pressure_meV_per_GPa": 2.8, "gap_slope_with_log_volume_eV": -0.45, "least_direct_gap_slope_with_log_volume_eV": -0.49, "log_moment_slope_with_log_volume": 0.04, "hydrostatic_bulk_modulus_GPa": 161}, "ground_state": {"method": "r²SCAN+U", "program": "dft", "energy_above_hull_meV_per_atom": 15, "band_gap_eV": 0.3, "magnetic_order": "antiferromagnetic", "kind_of_order_is_decided_in_this_method": false}, "notes_on_the_results": {"notes": ["With 1% less and more volume (steps of 0.01 in ln V), and the shape and atoms relaxed, in the same magnetic order, the pressure changes by +1.64 and −1.57 GPa, which is a bulk modulus of 161 GPa. Each 1% of volume changes a by 0.54%, b by 0.19% and c by 0.27%.", "The r²SCAN+U gap changes by +3 meV when squeezed and by −6 meV when stretched, so dE/d ln V is −0.45 eV and dE/dP is 2.8 meV per GPa. The two sides differ, so that slope is rough.", "The least direct gap changes by +3 meV when squeezed and by −7 meV when stretched, so its dE/d ln V is −0.49 eV and its dE/dP is 3.1 meV per GPa. The two sides differ, so that slope is rough.", "The integral of the spin density's size, which is 1.24 μB per atom, changes by −0.04% when squeezed and by +0.04% when stretched, so d ln m/d ln V is 0.04.", "A small strain leads to a lower energy, so the structure may be unstable, and these results are for it with its symmetry kept.", "A slope of under 1 eV in the volume is within the method's error, so even its sign is unsure.", "The remaining notes are on the crystal's structure and ground state.", "Started from a learned potential's guess instead, DFT relaxes the crystal into another form, with space group Pc and 9.92 Å³ per atom, which is 12 meV per atom lower.", "The crystal lies 15 meV per atom above another structure of this formula, one from the Materials Project in space group P2_1/c, which starts out like this one and relaxes to a lower minimum."]}, "run_times": {"this_property": ["r²SCAN+U relaxation in a fixed cell, 6 runs (56 atoms, 72 k-points, spin-polarised): from 2.8 min (1 step) to 26 min (8 steps) on 16 vCPUs (Intel Xeon), summing to 92 min.", "r²SCAN+U single point with band energies, 3 runs (56 atoms, 72 k-points, spin-polarised): from 2.8 min (bands at 70 k-points) to 8.7 min (bands at 87 k-points) on 16 vCPUs, summing to 18 min.", "Together these used 29 vCPU-hours."]}}